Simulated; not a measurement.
{"formula": "Ba2YCu3O7", "space_group": "Pmmm", "property": "the optical frequencies, with the atoms that move in each", "method": {"name": "lattice dynamics at Γ, starting from the crystal as relaxed in r²SCAN+U (U = 3 eV on Cu)", "program": "our DFT code", "run_in": "r²SCAN+U", "as_run": ["Our DFT code calculated the vibrations at Γ from displacements in r²SCAN+U, for the relaxed crystal, in its magnetic order."], "in_general": "The harmonic frequencies at the zone centre of the primitive cell are calculated in the ground state's own method and magnetic order, for a metal or an insulator. They leave out the longitudinal shift, anharmonicity and the rest of the zone, so they can't show that a crystal is stable. Against 15 or more crystals' measurements, r²SCAN's and HSE06's highest frequency was typically 2 or 3% off, more if soft. Our DFT code gives the force constants, or VASP the forces on displaced atoms, from which our own scripts take them. The scripts impose the crystal's symmetry and the acoustic sum rule, and find the modes."}, "notes": ["Our DFT code calculated the vibrations at Γ from displacements in r²SCAN+U, for the relaxed crystal, in its magnetic order."], "structure": {"cell": {"a": 3.831, "b": 3.879, "c": 11.662}, "sites": [["Ba", "2q", 0, 0, 0.316], ["Y", "1a", 0, 0, 0], ["Cu", "1h", 0.5, 0.5, 0.5], ["Cu", "2t", 0.5, 0.5, 0.1446], ["O", "1d", 0.5, 0, 0.5], ["O", "2r", 0, 0.5, 0.1218], ["O", "2s", 0.5, 0, 0.1219], ["O", "2t", 0.5, 0.5, 0.3419]], "relaxed_in": "r²SCAN+U (U = 3 eV on Cu)", "starting_structure": "a measured one from the Crystallography Open Database"}, "values": {"lowest_optical_vibration_at_Γ_in_cm⁻¹": 60, "highest_vibration_at_Γ_without_the_longitudinal_shift_in_cm⁻¹": 584}, "notes_on_the_results": {"notes": ["Optical vibrations at Γ in cm⁻¹, each with the element that has the largest share of its kinetic energy: 60 (82% Ba), 76 (31% Y), 77 (85% Ba), 78 (30% Y), 100 (89% O), 110 (76% Ba), 112 (54% Cu), 136 (65% Cu), 138 (67% Cu), 143 (60% Cu), 144 (36% Cu), 145 (75% Cu), 150 (52% Cu), 178 (55% Y), 183 (55% Y), 184 (64% Y), 195 (97% O), 204 (85% O), 207 (92% O), 275 (79% O), 294 (98% O), 306 (78% O), 334 (81% O), 336 (100% O), 347 (84% O), 356 (77% O), 357 (85% O), 374 (88% O), 410 (99% O), 458 (92% O), 496 (99% O), 538 (90% O), 547 (90% O), 575 (87% O), 575 (72% O), 584 (88% O).", "Each element's frequency in cm⁻¹, if one of its atoms moved in every primitive cell, all in step, with the other atoms held, as a root mean square over sites and directions: Ba 100, Y 161, Cu 237 and O 376. That leaves out the forces between an atom and its own copies, the nearest 3.8 Å away, so an atom that moved alone could be far faster. The root mean square of all the frequencies at Γ, with the three acoustic ones as zero, is 304 cm⁻¹."]}, "run_times": {"this_calculation": ["Our DFT code, r²SCAN+U finite-difference Γ-point phonons with their ground state (26 atoms, 300 k-points, spin-polarised): 1.9 h on 32 vCPUs (Intel Xeon)."]}}